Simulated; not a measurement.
{"formula": "Ca3Pt8Sb", "space_group": "R3m", "property": "plasma frequency and Fermi velocity", "method": {"name": "r²SCAN", "program": "The DFT code and BoltzTraP2 26.3.1", "known_error": "In our tests on 28 metals, its plasma frequencies missed the measured ones by 13% in the median and were mostly too high, most of all in the magnets Fe and FeSn, at 1.7 and 2.6 times the measured."}, "notes": ["BoltzTraP2 interpolated the bands from 290 irreducible k-points. The sums over the Fermi surface are at 300 K, without spin–orbit coupling. The plasma frequency is Drude's, unscreened. All electrons are taken to have one mean free path λ, which isn't calculated. Correlations that make electrons heavier are left out."], "values": {"plasma_frequency_eV": 3.1, "rms_fermi_velocity_1e5_m_per_s": 3.68, "resistivity_times_mean_free_path_1e-16_ohm_m2": 20.3, "lowest_plasma_frequency_eV": 2.48, "highest_plasma_frequency_eV": 3.37, "resistivity_times_mean_free_path_along_best_axis_1e-16_ohm_m2": 17.8, "resistivity_times_mean_free_path_along_worst_axis_1e-16_ohm_m2": 28.2}, "structure": {"cell": {"a": 5.424, "c": 26.606}, "sites": [["Ca", "3a", 0, 0, 0], ["Ca", "3a", 0, 0, 0.1304], ["Ca", "3a", 0, 0, 0.5151], ["Pt", "3a", 0, 0, 0.3148], ["Pt", "3a", 0, 0, 0.8174], ["Pt", "9b", 0.164, 0.836, 0.4025], ["Pt", "9b", 0.1667, 0.8333, 0.8988], ["Sb", "3a", 0, 0, 0.6516]], "relaxed_in": "r²SCAN", "starting_structure": "a calculated one from the Alexandria database"}, "ground_state": {"method": "r²SCAN", "program": "dft", "energy_above_hull_meV_per_atom": 57, "magnetic_order": "none"}, "notes_on_the_results": {"notes": ["The plasma frequency is 3.37 eV in the ab plane and 2.48 along c, with a root mean square of 3.10. On their own k-mesh, these sums have 0.51 states per eV and atom at the Fermi level.", "The resistivity times λ is 17.8 × 10⁻¹⁶ Ω m² in the ab plane and 28.2 along c, with a harmonic mean of 20.3."]}, "run_times": {"this_property": ["r²SCAN single point with band energies, 5 runs (12 atoms, 242 k-points): from 14 s (bands at 48 k-points) to 54 s (bands at 320 k-points) on 16 vCPUs (AMD EPYC), summing to 2.7 min.", "BoltzTraP2, band interpolation and Boltzmann transport, 3 runs (12 atoms, 7 bands): from 3 s (48 irreducible k-points) to 3 s (290 irreducible k-points) on 4 vCPUs (AMD EPYC), summing to 9 s.", "Together these used 44 vCPU-minutes."]}}